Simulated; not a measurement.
{"formula": "CsMnGaF6", "space_group": "Imma", "property": "Bader charges", "method": {"name": "r²SCAN+U (U = 1.7 eV on Mn), with Bader's analysis of the density", "program": "our DFT code", "known_error": "In our tests on over 100 crystals, our DFT code's and VASP's mean charges of an element differed by 0.01 e in the median, and by about 0.3 e at most, in perchlorates, where our DFT code's match a calculation with all the electrons."}, "notes": ["A Bader charge is not an oxidation state: in a salt it's usually smaller, and in an alloy it also counts how the atoms share the space.", "Our own script averages the atoms' charges, and gives any maximum of the density on a bond between two like atoms of a non-metal or metalloid to those atoms.", "The remaining notes are on the crystal's structure and ground state.", "In our tests on five chlorides and bromides, the gap in r²SCAN with a U was up to 1.5 eV too narrow. We have tested no fluoride, whose gap may be several eV too narrow.", "r²SCAN+U can choose the wrong magnetic order, or give one to a crystal that really has none."], "caution": "The crystal's structure or ground state is in some doubt; see the notes after the results.", "structure": {"cell": {"a": 7.428, "b": 7.467, "c": 10.44}, "sites": [["Cs", "4e", 0, 0.25, 0.6196], ["Mn", "4a", 0, 0, 0], ["Ga", "4c", 0.25, 0.25, 0.25], ["F", "4e", 0, 0.25, 0.2966], ["F", "4e", 0, 0.25, 0.9143], ["F", "16j", 0.214, 0.0715, 0.1266]], "relaxed_in": "r²SCAN+U (U = 1.7 eV on Mn)", "starting_structure": "a calculated one from the Alexandria database"}, "values": {"mean_charges_e": {"Cs": 0.95, "Mn": 1.66, "Ga": 2.21, "F": -0.8}, "mean_basin_volumes_Å3": {"Cs": 38.5, "Mn": 9.9, "Ga": 6.4, "F": 15.0}}, "ground_state": {"method": "r²SCAN+U", "program": "our DFT code", "energy_above_hull_meV_per_atom": 7, "magnetic_order": "antiferromagnetic"}, "notes_on_the_results": {"notes": ["The remaining notes are on the crystal's structure and ground state.", "The crystal lies 7 meV per atom above another structure of this formula, one built by analogy with a form of CsAgGaF₆, in space group Pnma."]}, "run_times": {"this_property": ["Our DFT code, r²SCAN+U single point with Bader charges (18 atoms, 5×5×5 k-mesh, spin-polarised): 37 s on 16 vCPUs (Intel Xeon)."]}}